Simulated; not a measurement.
{"formula": "Mn2NiIn", "space_group": "F-43m", "property": "relaxed structure and formation energy", "method": {"name": "r²SCAN", "program": "dft", "known_error": "On magnetic metals in our tests, it missed measured formation enthalpies by 0.08 eV per atom and volumes by 2% on average. Its competing phases and elements may have used any of our builds. Put on one zero, their energies agreed within 0.13 meV per atom in nine of ten, but about one magnetic run in fifty ended in another state."}, "notes": ["A learned potential took the relaxation's first steps, and DFT finished it. No distortion of lower symmetry was looked for, except any that an order of spins or orbitals brings, so the crystal may be unstable against one.", "The hull is built from a list of measured and predicted phases of these elements, in the same method. Most of those were relaxed by a learned potential and then loosely by DFT, which in a few left the potential's cell as it was.", "In our tests the cohesive energies of 22 transition metals missed by 0.4 eV per atom on average, and a compound carries its elements' errors in proportion.", "The states at the Fermi level are averaged over about 0.1 eV.", "A label such as Mn1 counts that element's sites, in the structure's order.", "Our list of phases has no other structure of this formula, so none was compared.", "r²SCAN can give a metal moments that are too large, or that the real one lacks, and can choose the wrong order.", "r²SCAN's large moments on Mn made several metals' volumes over 5% too large in our tests."], "values": {"formation_energy_eV_per_atom": -0.099, "energy_above_hull_meV_per_atom": 70, "cohesive_energy_eV_per_atom": 3.48, "band_gap_eV": 0.0, "states_at_fermi_level_per_eV_per_atom": 0.46, "unenhanced_sommerfeld_coefficient_mJ_per_K2_per_mol_of_atoms": 1.09, "density_g_per_cm3": 7.9, "volume_Å3_per_atom": 14.89, "magnetic_order": "ferrimagnetic", "kind_of_order_is_decided_in_this_method": true, "net_moment_μB_per_formula_unit": 0.3, "dimensions_of_bonding": 3, "is_polar": false, "nearest_neighbours_Å": {"Mn–In": 2.68, "Mn–Ni": 2.68}, "neighbours": {"Mn1": "4 In at 2.68 Å, 4 Mn at 2.68 Å and 6 Ni at 3.10 Å", "Mn2": "4 Ni at 2.68 Å, 4 Mn at 2.68 Å and 6 In at 3.10 Å", "Ni": "10 Mn (4 at 2.68 and 6 at 3.10 Å) and 4 In at 2.68 Å", "In": "10 Mn (4 at 2.68 and 6 at 3.10 Å) and 4 Ni at 2.68 Å"}, "lowest_mixture_of_other_formulas": [{"formula": "MnNi", "space_group": "Pm-3m", "share_of_atoms": 0.5, "formation_energy_eV_per_atom": -0.292, "structure_is_from": "the Materials Project"}, {"formula": "Mn2In3", "space_group": "P-3m1", "share_of_atoms": 0.357, "formation_energy_eV_per_atom": -0.052, "structure_is_by_analogy": true}, {"formula": "Mn3In", "space_group": "P6_3/mmc", "share_of_atoms": 0.143, "formation_energy_eV_per_atom": -0.032, "structure_is_by_analogy": true}], "energy_above_that_mixture_meV_per_atom": 70}, "structure": {"cell": {"a": 6.2}, "sites": [["Mn", "4a", 0, 0, 0], ["Mn", "4c", 0.25, 0.25, 0.25], ["Ni", "4b", 0.5, 0.5, 0.5], ["In", "4d", 0.75, 0.75, 0.75]], "relaxed_in": "r²SCAN", "before_relaxation": {"source": "a calculated one from the Alexandria database", "space_group": "F-43m", "cell": {"a": 6.158}, "sites": [["Mn", "4a", 0, 0, 0], ["Mn", "4c", 0.25, 0.25, 0.25], ["Ni", "4b", 0.5, 0.5, 0.5], ["In", "4d", 0.75, 0.75, 0.75]]}}, "notes_on_the_results": {"notes": ["The formation energy is relative to antiferromagnetic δ-Mn (lower in r²SCAN than its usual form), ferromagnetic fcc Ni and tetragonal In."]}, "run_times": {"relaxation_and_ground_state": ["The learned potential PET-OMat, first guess at the structure, which DFT may not use (4 atoms): 9 s on 4 vCPUs (AMD EPYC).", "r²SCAN single point, 9 runs (spin-polarised): from 7 s (4 atoms, 8×8×8 k-mesh, light settings) to 39 s (16 atoms, 128 k-points, light settings) on 4 vCPUs (Intel Xeon), summing to 2.4 min.", "r²SCAN relaxation, 2 runs (4 atoms, 9×9×9 k-mesh, spin-polarised, 5 steps): 14 to 15 s each on 4 vCPUs (Intel Xeon).", "r²SCAN relaxation, 4 runs (spin-polarised): from 13 s (4 atoms, 15×15×15 k-mesh, 4 steps) to 43 s (8 atoms, 294 k-points, 20 steps) on 16 vCPUs (Intel Xeon), summing to 1.7 min.", "r²SCAN single point with band energies (4 atoms, 15×15×15 k-mesh, bands at 132 k-points, spin-polarised): 27 s on 4 vCPUs (Intel Xeon).", "Together these used 41 vCPU-minutes."]}}